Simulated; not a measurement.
{"formula": "SrLa2Se4", "space_group": "I-42d", "property": "infrared spectrum", "method": {"name": "r²SCAN+rVV10, from the harmonic vibrations at Γ and the Born charges, with the response to a field in r²SCAN", "program": "dft", "known_error": "In our tests of r²SCAN on 200 measured infrared and Raman lines of 41 crystals, half of the frequencies were within 1.6% and nine in ten within 7%, soft ones worst, but no intensity was compared with a measurement."}, "notes": ["By symmetry, the optical modes are 4A1 + 5B1, seen in Raman spectra alone; 5B2 + 10E, seen in both Raman and infrared spectra; and 5A2, seen in neither.", "Only a few kinds of bond are examined in naming a mode's motion, so it may also stretch others.", "The lines are at their harmonic, transverse frequencies. Stability away from Γ wasn't calculated. Intensities are areas, averaged over directions and for a mole of the formula as it's written. A relative one has the largest as 100, and is null where symmetry forbids the line. Brackets give the direction of the field that is absorbed. Only the main shares of the kinetic energy are given.", "The remaining notes are on the crystal's structure and ground state.", "The gap in r²SCAN+rVV10 is typically 20 to 30% too narrow, by our tests."], "caution": "The crystal's structure or ground state is in some doubt; see the notes after the results.", "values": {"infrared_active_lines": 15, "strongest_line_cm-1": 124, "its_intensity_km_per_mol": 559, "total_intensity_km_per_mol": 2036, "highest_polar_longitudinal_frequency_cm-1": 210, "lines": [{"frequency_cm-1": 76, "symmetry": "A1", "relative_intensity": null, "raman_active": true, "kinetic_energy": "La 99%"}, {"frequency_cm-1": 78, "symmetry": "E (⊥ c)", "relative_intensity": 3, "raman_active": true, "kinetic_energy": "La 49%, Se 30%, Sr 21%"}, {"frequency_cm-1": 81, "symmetry": "B2 (∥ c)", "relative_intensity": 0, "raman_active": true, "kinetic_energy": "La 62%, Se 21%, Sr 17%"}, {"frequency_cm-1": 82, "symmetry": "A2", "relative_intensity": null, "raman_active": false, "kinetic_energy": "La 61%, Se 39%"}, {"frequency_cm-1": 85, "symmetry": "B1", "relative_intensity": null, "raman_active": true, "kinetic_energy": "La 49%, Sr 49%", "motion": "stretches Sr–Se and La–Se"}, {"frequency_cm-1": 86, "symmetry": "E (⊥ c)", "relative_intensity": 4, "raman_active": true, "kinetic_energy": "Se 57%, La 24%, Sr 19%"}, {"frequency_cm-1": 101, "symmetry": "B2 (∥ c)", "relative_intensity": 10, "raman_active": true, "kinetic_energy": "Se 75%, Sr 22%"}, {"frequency_cm-1": 102, "symmetry": "E (⊥ c)", "relative_intensity": 25, "raman_active": true, "kinetic_energy": "Se 66%, La 32%"}, {"frequency_cm-1": 108, "symmetry": "A2", "relative_intensity": null, "raman_active": false, "kinetic_energy": "Se 54%, La 46%"}, {"frequency_cm-1": 108, "symmetry": "E (⊥ c)", "relative_intensity": 0, "raman_active": true, "kinetic_energy": "Se 60%, La 23%, Sr 17%"}, {"frequency_cm-1": 108, "symmetry": "B1", "relative_intensity": null, "raman_active": true, "kinetic_energy": "La 48%, Sr 45%"}, {"frequency_cm-1": 113, "symmetry": "A1", "relative_intensity": null, "raman_active": true, "kinetic_energy": "Se 100%"}, {"frequency_cm-1": 122, "symmetry": "A2", "relative_intensity": null, "raman_active": false, "kinetic_energy": "Se 68%, La 32%"}, {"frequency_cm-1": 124, "symmetry": "E (⊥ c)", "relative_intensity": 100, "raman_active": true, "kinetic_energy": "Se 56%, La 38%", "motion": "stretches La–Se"}, {"frequency_cm-1": 125, "symmetry": "B2 (∥ c)", "relative_intensity": 53, "raman_active": true, "kinetic_energy": "Se 47%, Sr 38%", "motion": "stretches Sr–Se"}, {"frequency_cm-1": 135, "symmetry": "E (⊥ c)", "relative_intensity": 68, "raman_active": true, "kinetic_energy": "Se 45%, Sr 27%, La 27%"}, {"frequency_cm-1": 140, "symmetry": "B2 (∥ c)", "relative_intensity": 2, "raman_active": true, "kinetic_energy": "Se 79%, La 17%", "motion": "stretches La–Se"}, {"frequency_cm-1": 144, "symmetry": "E (⊥ c)", "relative_intensity": 3, "raman_active": true, "kinetic_energy": "Se 89%"}, {"frequency_cm-1": 145, "symmetry": "A2", "relative_intensity": null, "raman_active": false, "kinetic_energy": "Se 54%, La 46%", "motion": "stretches La–Se"}, {"frequency_cm-1": 148, "symmetry": "B1", "relative_intensity": null, "raman_active": true, "kinetic_energy": "Se 98%"}, {"frequency_cm-1": 152, "symmetry": "B1", "relative_intensity": null, "raman_active": true, "kinetic_energy": "Se 96%", "motion": "stretches La–Se"}, {"frequency_cm-1": 152, "symmetry": "B2 (∥ c)", "relative_intensity": 57, "raman_active": true, "kinetic_energy": "La 62%, Se 31%", "motion": "stretches La–Se"}, {"frequency_cm-1": 153, "symmetry": "E (⊥ c)", "relative_intensity": 15, "raman_active": true, "kinetic_energy": "Sr 60%, Se 25%, La 15%", "motion": "stretches Sr–Se"}, {"frequency_cm-1": 156, "symmetry": "E (⊥ c)", "relative_intensity": 23, "raman_active": true, "kinetic_energy": "La 40%, Se 33%, Sr 27%", "motion": "stretches Sr–Se and La–Se"}, {"frequency_cm-1": 158, "symmetry": "A1", "relative_intensity": null, "raman_active": true, "kinetic_energy": "Se 100%"}, {"frequency_cm-1": 162, "symmetry": "A2", "relative_intensity": null, "raman_active": false, "kinetic_energy": "Se 85%, La 15%"}, {"frequency_cm-1": 165, "symmetry": "A1", "relative_intensity": null, "raman_active": true, "kinetic_energy": "Se 99%"}, {"frequency_cm-1": 172, "symmetry": "E (⊥ c)", "relative_intensity": 0, "raman_active": true, "kinetic_energy": "Se 93%", "motion": "stretches La–Se"}, {"frequency_cm-1": 175, "symmetry": "B1", "relative_intensity": null, "raman_active": true, "kinetic_energy": "Se 98%"}]}, "structure": {"cell": {"a": 9.128, "c": 9.099}, "sites": [["Sr", "4a", 0, 0, 0], ["La", "8d", 0.3712, 0.25, 0.125], ["Se", "16e", 0.0751, 0.1743, 0.3056]], "relaxed_in": "r²SCAN+rVV10", "starting_structure": "a calculated one from the Materials Project"}, "ground_state": {"method": "r²SCAN+rVV10", "program": "dft", "energy_above_hull_meV_per_atom": 0, "magnetic_order": "none"}, "notes_on_the_results": {"notes": ["The Born charges, as means over directions and each element's atoms, are 2.56 for Sr, 4.11 for La and −2.69 for Se.", "The remaining notes are on the crystal's structure and ground state.", "Learned potentials relaxed some other structures of this formula and put them higher, and DFT didn't calculate them, so one may still be lower."]}, "run_times": {"this_property": ["r²SCAN+rVV10 finite-difference Γ-point phonons with their ground state (14 atoms, 45 k-points): 99 s on 16 vCPUs (AMD EPYC).", "r²SCAN DFPT permittivity and Born charges with their ground state (14 atoms, 45 k-points, further k-points of its own for the field's response): 33 s on 16 vCPUs (Intel Xeon).", "Together these used 35 vCPU-minutes."]}}